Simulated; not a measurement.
{"material": "Ni₃Sb on AlN(10-10)", "family": "contacts to nitride semiconductors", "design": {"semiconductor": "AlN", "face": "(10-10)", "contact": "Ni3Sb"}, "name": "Ni₃Sb on AlN(10-10)", "semiconductor": "AlN", "semiconductor_face": "(10-10)", "contact": "Ni3Sb", "contact_structure": "relaxed from COD 1537947", "contact_space_group": "Pmmn", "spin": "none, so any magnetic order is left out", "terminating_element": null, "segregated_element": null, "method": "Periodic cells of alternating semiconductor and contact, each with two interfaces and its own orientation of the contact, which takes the strain. The learned potential PET-MAD chose each cell's endings and arrangement. Our DFT code then relaxed all but the semiconductor's middle in r²SCAN (PAW, 480 eV). A barrier joins r²SCAN's Fermi level to the bulk's HSE06 band edges through the electrostatic potential in that middle, with spin–orbit coupling in the valence edge. It and the interface energy are means of the cell's two interfaces. The interface energy is against the bulk semiconductor and the strained contact, whose strain energy is the learned potential's, at the chemical potentials given, which are in the middle of any range that is left free, and against the pure element for any added atoms. That with no reservoir has each cell at the potentials that favour it least, of those that the two crystals allow. A relaxation has settled once its forces are under 0.12 eV/Å and the next step promises under 0.03 eV, or once they are under 0.35 eV/Å and two steps have gained under 0.03 eV.", "check_against_measurements": {"summary": "This method failed its comparison with measurements on such contacts. Against published electron barriers of 13 contacts on GaN and AlN, it was 1.16 eV off (root mean square), though studies of n-type and p-type layers differ by more than that among themselves. Within one study, the difference between two contacts was 1.00 eV off, which is worse than the 0.42 eV of predicting none. AlGaN₂, BN, most compounds and interface energies are unchecked. That comparison came before the search was made to favour stoichiometric faces, and a rerun of most of its cases was still worse than predicting none. The calculated gaps of GaN and AlN are 3.15 and 5.61 eV, against a measured 3.43 (Liu et al., MRS Proceedings) and 6.02 (Physical Review B 82, 075208, 2010). So these values are this method's, and aren't known to be a real contact's.", "properties": {}}, "notes": ["every interface is clean and at 0 K; the search lets the outer 3 to 4 Å of each crystal mix, which for a reactive metal can take up most or all of the contact, as that may be only 11 Å thick", "the search is short and can miss the lowest arrangement, and the barriers have no image lowering or band bending", "the k-mesh is shifted to leave out the zone's centre, so states at a band's very edge aren't sampled; a negative barrier means that the Fermi level lies in the band, and its size is rough", "VASP supplied the band edges' small steps from the k-mesh to the true extrema, and the spin–orbit shift", "in choosing the cells, any more or less N than a stoichiometric face has was priced at whichever end of the semiconductor's range of chemical potentials favours it least"], "electron_barrier_eV": 2.9, "hole_barrier_eV": 2.71, "hse06_band_gap_eV": 5.61, "interface_energy_J_per_m2": 1.92, "interface_energy_with_no_reservoir_J_per_m2": 2.0, "values_are": "means over the cells", "cells_without_a_result": 0, "barrier_standard_error_eV": 0.14, "barrier_standard_error_is": "from the 0.27 eV by which such a contact's cells usually scatter", "chemical_potentials_against_the_elements_eV": {"Al": -1.63, "N": -1.63, "Ni": -0.07, "Sb": -0.2}, "cells": [{"contact_face": "(001)", "contact_strains_percent": [-2.5, -5.7], "area_angstrom2": 61.8, "formula": "Al72N72Ni44Sb18", "electron_barrier_eV": 2.87, "hole_barrier_eV": 2.74, "interface_energy_J_per_m2": 1.7, "k_mesh": [6, 2, 1], "largest_force_eV_per_angstrom": 0.077, "relaxation_settled": true, "thickest_mixed_layer_angstrom": 0.0, "contact_atoms": 62, "contact_atoms_over_3.6_angstrom_from_the_semiconductors": 48, "structure_from_the_learned_potential": {"lattice_angstrom": [[0.0, 4.974, 0.0], [-12.424, 0.0, 0.0], [-3.634, 0.005, 37.98]], "species": ["Ni", "Ni", "Ni", "Ni", "Ni", "Ni", "Ni", "Ni", "Ni", "Sb", "Sb", "Sb", "Sb", "Sb", "Sb", "Ni", "Ni", "Ni", "Ni", "N", "N", "N", "N", "Al", "Al", "Al", "Al", "Al", "Al", "N", "Al", "Al", "N", "N", "N", "N", "N", "N", "N", "Al", "Al", "Al", "Al", "N", "N", "N", "N", "Al", "Al", "Al", "Al", "Al", "N", "Al", "N", "Al", "N", "Al", "N", "Al", "N", "Al", "N", "Al", "N", "Al", "N", "Al", "N", "Al", "N", "Al", "N", "Al", "N", "Al", "N", "Al", "N", "Al", "N", "Al", "N", "Al", "N", "Al", "N", "Al", "N", "Al", "N", "Al", "N", "Al", "N", "Al", "N", "Al", "N", "Al", "N", "Al", "N", "Al", "N", "Al", "N", "Al", "N", "Al", "N", "Al", "N", "Al", "N", "Al", "N", "Al", "N", "Al", "N", "Al", "N", "Al", "N", "Al", "N", "Al", "N", "Al", "N", "Al", "Al", "Al", "Al", "N", "N", "N", "N", "Al", "Al", "Al", "Al", "N", "N", "N", "N", "N", "N", "N", "Al", "Al", "N", "Al", "Al", "Al", "Al", "Al", "Al", "N", "N", "N", "N", "Ni", "Ni", "Ni", "Ni", "Sb", "Sb", "Sb", "Sb", "Sb", "Sb", "Ni", "Ni", "Ni", "Ni", "Ni", "Ni", "Ni", "Ni", "Ni", "Ni", "Ni", "Ni", "Ni", "Ni", "Ni", "Ni", "Ni", "Ni", "Sb", "Sb", "Sb", "Sb", "Sb", "Sb", "Ni", "Ni", "Ni", "Ni", "Ni", "Ni", "Ni", "Ni", "Ni"], "cartesian_positions_angstrom": [[-7.762, 2.147, -15.913], [-7.762, 4.646, -15.895], [-3.605, 2.179, -15.894], [-11.918, 2.179, -15.892], [-3.608, 4.648, -15.884], [-11.915, 4.647, -15.885], [-1.55, 0.947, -15.199], [-5.701, 0.934, -15.14], [-9.821, 0.934, -15.14], [-9.834, 3.421, -15.087], [-5.687, 3.421, -15.085], [-1.55, 3.421, -15.002], [-3.655, 0.878, -13.637], [-11.866, 0.875, -13.637], [-7.762, 0.808, -13.588], [-3.39, 3.321, -13.131], [-12.144, 3.32, -13.131], [-9.723, 2.155, -12.875], [-5.806, 2.156, -12.874], [-9.327, 3.104, -11.23], [-6.206, 3.104, -11.229], [-3.12, 3.097, -11.186], [-12.412, 3.096, -11.185], [-9.304, 4.964, -11.156], [-6.23, 4.963, -11.157], [-3.125, 4.922, -11.075], [-12.408, 4.92, -11.075], [-1.554, 2.494, -10.381], [-7.766, 2.506, -10.36], [-1.554, 0.604, -10.348], [-10.862, 2.5, -10.329], [-4.67, 2.501, -10.33], [-4.677, 0.602, -10.299], [-10.856, 0.601, -10.298], [-7.767, 0.601, -10.28], [-1.554, 3.078, -8.558], [-7.766, 3.083, -8.543], [-10.868, 3.081, -8.527], [-4.663, 3.082, -8.527], [-1.554, 4.975, -8.498], [-7.766, 4.977, -8.481], [-4.672, 4.974, -8.48], [-10.859, 4.974, -8.479], [-3.105, 0.597, -7.63], [-0.003, 0.597, -7.629], [-9.316, 0.601, -7.61], [-6.215, 0.601, -7.61], [-3.105, 2.499, -7.631], [-0.003, 2.499, -7.63], [-6.217, 2.498, -7.623], [-9.313, 2.498, -7.623], [-6.213, 0.011, -5.812], [-6.213, 3.088, -5.834], [-3.105, 0.013, -5.819], [-3.105, 3.087, -5.84], [-0.0, 0.013, -5.818], [-0.002, 3.087, -5.84], [-9.317, 0.011, -5.812], [-9.317, 3.088, -5.834], [-7.765, 2.501, -4.931], [-7.765, 0.602, -4.931], [-4.659, 2.501, -4.931], [-4.659, 0.602, -4.931], [-1.553, 2.501, -4.931], [-1.553, 0.602, -4.931], [-10.871, 2.501, -4.931], [-10.871, 0.602, -4.931], [-4.659, 0.014, -3.138], [-4.659, 3.089, -3.138], [-1.553, 0.014, -3.138], [-1.553, 3.089, -3.138], [-10.871, 0.014, -3.138], [-10.871, 3.089, -3.138], [-7.765, 0.014, -3.138], [-7.765, 3.089, -3.138], [-6.212, 2.501, -2.242], [-6.212, 0.602, -2.242], [-3.106, 2.501, -2.242], [-3.106, 0.602, -2.242], [0.0, 2.501, -2.242], [0.0, 0.602, -2.242], [-9.318, 2.501, -2.242], [-9.318, 0.602, -2.242], [-3.106, 0.014, -0.448], [-3.106, 3.089, -0.448], [0.0, 0.014, -0.448], [0.0, 3.089, -0.448], [-9.318, 0.014, -0.448], [-9.318, 3.089, -0.448], [-6.212, 0.014, -0.448], [-6.212, 3.089, -0.448], [-4.659, 2.501, 0.448], [-4.659, 0.602, 0.448], [-1.553, 2.501, 0.448], [-1.553, 0.602, 0.448], [-10.871, 2.501, 0.448], [-10.871, 0.602, 0.448], [-7.765, 2.501, 0.448], [-7.765, 0.602, 0.448], [-1.553, 0.014, 2.242], [-1.553, 3.089, 2.242], [-10.871, 0.014, 2.242], [-10.871, 3.089, 2.242], [-7.765, 0.014, 2.242], [-7.765, 3.089, 2.242], [-4.659, 0.014, 2.242], [-4.659, 3.089, 2.242], [-3.106, 2.501, 3.138], [-3.106, 0.602, 3.138], [0.0, 2.501, 3.138], [0.0, 0.602, 3.138], [-9.318, 2.501, 3.138], [-9.318, 0.602, 3.138], [-6.212, 2.501, 3.138], [-6.212, 0.602, 3.138], [0.0, 0.014, 4.931], [0.0, 3.089, 4.931], [-9.318, 0.014, 4.931], [-9.318, 3.089, 4.931], [-6.212, 0.014, 4.931], [-6.212, 3.089, 4.931], [-3.106, 0.014, 4.931], [-3.106, 3.089, 4.931], [-1.553, 2.5, 5.819], [-1.555, 0.602, 5.839], [-10.87, 2.499, 5.812], [-10.87, 0.602, 5.834], [-7.766, 2.499, 5.812], [-7.766, 0.602, 5.834], [-4.658, 2.5, 5.819], [-4.658, 0.602, 5.839], [-10.865, 4.987, 7.623], [-7.769, 4.987, 7.623], [-1.554, 4.988, 7.63], [-4.656, 4.988, 7.63], [-10.867, 3.09, 7.61], [-7.766, 3.09, 7.61], [-4.656, 3.087, 7.629], [-1.554, 3.087, 7.629], [-6.223, 2.491, 8.48], [-12.41, 2.491, 8.48], [-9.316, 2.494, 8.482], [-3.105, 2.492, 8.498], [-12.42, 0.598, 8.526], [-6.215, 0.598, 8.526], [-9.317, 0.6, 8.542], [-3.105, 0.594, 8.556], [-9.316, 3.092, 10.281], [-6.226, 3.093, 10.298], [-12.405, 3.092, 10.299], [-12.412, 4.992, 10.33], [-6.221, 4.993, 10.33], [-3.104, 3.095, 10.347], [-9.316, 4.998, 10.359], [-3.104, 4.985, 10.379], [-4.674, 2.44, 11.075], [-1.535, 2.44, 11.075], [-7.778, 2.483, 11.158], [-10.853, 2.482, 11.159], [-4.67, 0.615, 11.184], [-1.539, 0.614, 11.183], [-10.877, 0.622, 11.229], [-7.757, 0.623, 11.23], [-7.36, 4.643, 12.873], [-11.278, 4.651, 12.876], [-4.934, 0.838, 13.13], [-1.279, 0.843, 13.13], [-9.322, 3.302, 13.591], [-5.217, 3.366, 13.639], [-1.0, 3.371, 13.639], [-3.109, 0.94, 15.002], [-7.25, 0.94, 15.081], [-11.396, 0.941, 15.083], [-11.381, 3.428, 15.141], [-7.262, 3.427, 15.141], [-3.111, 3.44, 15.196], [-5.167, 4.672, 15.891], [-1.056, 4.672, 15.893], [-5.171, 2.164, 15.885], [-1.052, 2.166, 15.885], [-9.323, 2.165, 15.896], [-9.322, 4.64, 15.913], [-3.113, 4.7, 17.407], [-7.246, 4.694, 17.407], [-11.4, 4.692, 17.407], [-3.113, 2.169, 17.399], [-7.252, 2.186, 17.399], [-11.396, 2.187, 17.401], [-1.045, 0.947, 18.146], [-5.183, 0.946, 18.152], [-9.32, 0.942, 18.138], [-1.045, 3.432, 18.195], [-5.179, 3.43, 18.191], [-9.323, 3.428, 18.214], [-3.116, 0.943, 19.788], [-7.249, 0.944, 19.785], [-11.394, 0.941, 19.767], [-3.113, 3.433, 19.824], [-7.25, 3.434, 19.831], [-11.399, 3.428, 19.84], [-1.045, 4.673, 20.58], [-5.183, 4.656, 20.58], [-9.323, 4.674, 20.58], [-1.049, 2.205, 20.571], [-5.183, 2.212, 20.573], [-9.318, 2.204, 20.572]]}, "structure_relaxed_in_r2scan": {"lattice_angstrom": [[0.0, 4.974, 0.0], [-12.424, 0.0, 0.0], [-3.64, 0.018, 37.968]], "species": ["Ni", "Ni", "Ni", "Ni", "Ni", "Ni", "Ni", "Ni", "Ni", "Sb", "Sb", "Sb", "Sb", "Sb", "Sb", "Ni", "Ni", "Ni", "Ni", "N", "N", "N", "N", "Al", "Al", "Al", "Al", "Al", "Al", "N", "Al", "Al", "N", "N", "N", "N", "N", "N", "N", "Al", "Al", "Al", "Al", "N", "N", "N", "N", "Al", "Al", "Al", "Al", "Al", "N", "Al", "N", "Al", "N", "Al", "N", "Al", "N", "Al", "N", "Al", "N", "Al", "N", "Al", "N", "Al", "N", "Al", "N", "Al", "N", "Al", "N", "Al", "N", "Al", "N", "Al", "N", "Al", "N", "Al", "N", "Al", "N", "Al", "N", "Al", "N", "Al", "N", "Al", "N", "Al", "N", "Al", "N", "Al", "N", "Al", "N", "Al", "N", "Al", "N", "Al", "N", "Al", "N", "Al", "N", "Al", "N", "Al", "N", "Al", "N", "Al", "N", "Al", "N", "Al", "N", "Al", "N", "Al", "N", "Al", "Al", "Al", "Al", "N", "N", "N", "N", "Al", "Al", "Al", "Al", "N", "N", "N", "N", "N", "N", "N", "Al", "Al", "N", "Al", "Al", "Al", "Al", "Al", "Al", "N", "N", "N", "N", "Ni", "Ni", "Ni", "Ni", "Sb", "Sb", "Sb", "Sb", "Sb", "Sb", "Ni", "Ni", "Ni", "Ni", "Ni", "Ni", "Ni", "Ni", "Ni", "Ni", "Ni", "Ni", "Ni", "Ni", "Ni", "Ni", "Ni", "Ni", "Sb", "Sb", "Sb", "Sb", "Sb", "Sb", "Ni", "Ni", "Ni", "Ni", "Ni", "Ni", "Ni", "Ni", "Ni"], "cartesian_positions_angstrom": [[-7.758, 2.105, -15.898], [-7.757, 4.618, -15.888], [-3.603, 2.152, -15.868], [-11.915, 2.152, -15.872], [-3.608, 4.619, -15.851], [-11.911, 4.618, -15.853], [-1.547, 0.918, -15.159], [-5.703, 0.908, -15.125], [-9.814, 0.908, -15.129], [-9.825, 3.392, -15.093], [-5.69, 3.392, -15.083], [-1.549, 3.396, -15.003], [-3.677, 0.866, -13.62], [-11.838, 0.865, -13.621], [-7.762, 0.773, -13.58], [-3.368, 3.299, -13.138], [-12.168, 3.298, -13.137], [-9.701, 2.155, -12.869], [-5.824, 2.153, -12.868], [-9.328, 3.131, -11.215], [-6.202, 3.13, -11.215], [-3.116, 3.122, -11.171], [-12.414, 3.123, -11.17], [-9.304, 4.993, -11.181], [-6.227, 4.991, -11.18], [-3.128, 4.947, -11.084], [-12.402, 4.947, -11.085], [-1.553, 2.516, -10.384], [-7.766, 2.526, -10.375], [-1.553, 0.624, -10.337], [-10.861, 2.519, -10.339], [-4.669, 2.518, -10.338], [-4.676, 0.62, -10.283], [-10.855, 0.62, -10.282], [-7.765, 0.625, -10.278], [-1.553, 3.089, -8.545], [-7.765, 3.095, -8.534], [-10.868, 3.092, -8.516], [-4.662, 3.091, -8.516], [-1.553, 4.985, -8.514], [-7.765, 4.989, -8.502], [-4.672, 4.984, -8.493], [-10.858, 4.984, -8.493], [-3.103, 0.603, -7.625], [-0.003, 0.603, -7.625], [-9.315, 0.606, -7.607], [-6.215, 0.606, -7.607], [-3.104, 2.506, -7.637], [-0.002, 2.506, -7.637], [-6.218, 2.505, -7.631], [-9.312, 2.505, -7.631], [-6.214, 0.013, -5.823], [-6.213, 3.089, -5.827], [-3.105, 0.014, -5.829], [-3.104, 3.088, -5.833], [-0.001, 0.014, -5.829], [-0.002, 3.088, -5.833], [-9.316, 0.013, -5.823], [-9.317, 3.089, -5.827], [-7.765, 2.501, -4.931], [-7.765, 0.602, -4.931], [-4.659, 2.501, -4.931], [-4.659, 0.602, -4.931], [-1.553, 2.501, -4.931], [-1.553, 0.602, -4.931], [-10.871, 2.501, -4.931], [-10.871, 0.602, -4.931], [-4.659, 0.014, -3.138], [-4.659, 3.089, -3.138], [-1.553, 0.014, -3.138], [-1.553, 3.089, -3.138], [-10.871, 0.014, -3.138], [-10.871, 3.089, -3.138], [-7.765, 0.014, -3.138], [-7.765, 3.089, -3.138], [-6.212, 2.501, -2.242], [-6.212, 0.602, -2.242], [-3.106, 2.501, -2.242], [-3.106, 0.602, -2.242], [0.0, 2.501, -2.242], [0.0, 0.602, -2.242], [-9.318, 2.501, -2.242], [-9.318, 0.602, -2.242], [-3.106, 0.014, -0.448], [-3.106, 3.089, -0.448], [0.0, 0.014, -0.448], [0.0, 3.089, -0.448], [-9.318, 0.014, -0.448], [-9.318, 3.089, -0.448], [-6.212, 0.014, -0.448], [-6.212, 3.089, -0.448], [-4.659, 2.501, 0.448], [-4.659, 0.602, 0.448], [-1.553, 2.501, 0.448], [-1.553, 0.602, 0.448], [-10.871, 2.501, 0.448], [-10.871, 0.602, 0.448], [-7.765, 2.501, 0.448], [-7.765, 0.602, 0.448], [-1.553, 0.014, 2.242], [-1.553, 3.089, 2.242], [-10.871, 0.014, 2.242], [-10.871, 3.089, 2.242], [-7.765, 0.014, 2.242], [-7.765, 3.089, 2.242], [-4.659, 0.014, 2.242], [-4.659, 3.089, 2.242], [-3.106, 2.501, 3.138], [-3.106, 0.602, 3.138], [0.0, 2.501, 3.138], [0.0, 0.602, 3.138], [-9.318, 2.501, 3.138], [-9.318, 0.602, 3.138], [-6.212, 2.501, 3.138], [-6.212, 0.602, 3.138], [0.0, 0.014, 4.931], [0.0, 3.089, 4.931], [-9.318, 0.014, 4.931], [-9.318, 3.089, 4.931], [-6.212, 0.014, 4.931], [-6.212, 3.089, 4.931], [-3.106, 0.014, 4.931], [-3.106, 3.089, 4.931], [-1.554, 2.501, 5.829], [-1.554, 0.602, 5.833], [-10.869, 2.5, 5.823], [-10.87, 0.602, 5.828], [-7.766, 2.5, 5.823], [-7.766, 0.602, 5.827], [-4.658, 2.501, 5.829], [-4.657, 0.602, 5.833], [-10.864, 4.992, 7.631], [-7.771, 4.993, 7.631], [-1.554, 4.993, 7.637], [-4.657, 4.993, 7.637], [-10.867, 3.094, 7.607], [-7.768, 3.094, 7.607], [-4.656, 3.09, 7.626], [-1.555, 3.09, 7.626], [-6.224, 2.498, 8.494], [-12.411, 2.498, 8.494], [-9.317, 2.503, 8.503], [-3.106, 2.498, 8.515], [-12.42, 0.605, 8.517], [-6.214, 0.605, 8.517], [-9.318, 0.609, 8.534], [-3.106, 0.602, 8.546], [-9.317, 3.113, 10.279], [-6.227, 3.108, 10.283], [-12.407, 3.108, 10.283], [-12.413, 5.006, 10.339], [-6.222, 5.007, 10.339], [-3.106, 3.112, 10.338], [-9.317, 5.014, 10.375], [-3.106, 5.003, 10.385], [-4.681, 2.462, 11.086], [-1.531, 2.461, 11.085], [-7.778, 2.508, 11.181], [-10.855, 2.506, 11.181], [-4.668, 0.637, 11.171], [-1.543, 0.637, 11.171], [-10.88, 0.645, 11.215], [-7.754, 0.647, 11.214], [-7.38, 4.648, 12.871], [-11.259, 4.646, 12.87], [-4.912, 0.817, 13.138], [-1.292, 0.818, 13.138], [-9.32, 3.267, 13.58], [-5.244, 3.359, 13.621], [-0.981, 3.359, 13.62], [-3.11, 0.921, 15.005], [-7.257, 0.915, 15.094], [-11.391, 0.915, 15.084], [-11.379, 3.405, 15.127], [-7.267, 3.405, 15.131], [-3.111, 3.416, 15.16], [-5.167, 4.65, 15.872], [-1.055, 4.651, 15.868], [-5.171, 2.143, 15.856], [-1.05, 2.144, 15.854], [-9.325, 2.143, 15.89], [-9.324, 4.603, 15.899], [-3.113, 4.681, 17.4], [-7.248, 4.669, 17.406], [-11.401, 4.666, 17.397], [-3.113, 2.162, 17.381], [-7.25, 2.177, 17.392], [-11.398, 2.171, 17.384], [-1.044, 0.927, 18.101], [-5.185, 0.929, 18.109], [-9.32, 0.917, 18.103], [-1.048, 3.414, 18.194], [-5.178, 3.415, 18.196], [-9.326, 3.407, 18.22], [-3.12, 0.93, 19.774], [-7.25, 0.929, 19.776], [-11.395, 0.922, 19.75], [-3.113, 3.418, 19.86], [-7.253, 3.416, 19.868], [-11.401, 3.406, 19.867], [-1.048, 4.667, 20.578], [-5.184, 4.651, 20.589], [-9.323, 4.661, 20.586], [-1.05, 2.185, 20.564], [-5.185, 2.197, 20.569], [-9.32, 2.182, 20.573]]}}, {"contact_face": "(101)", "contact_strains_percent": [0.6, -5.7], "area_angstrom2": 30.9, "formula": "Al36N36Ni26Sb10", "electron_barrier_eV": 2.81, "hole_barrier_eV": 2.79, "interface_energy_J_per_m2": 1.87, "k_mesh": [6, 4, 1], "largest_force_eV_per_angstrom": 0.084, "relaxation_settled": true, "thickest_mixed_layer_angstrom": 0.0, "contact_atoms": 36, "contact_atoms_over_3.6_angstrom_from_the_semiconductors": 28, "structure_from_the_learned_potential": {"lattice_angstrom": [[0.0, 4.974, 0.0], [-6.212, 0.0, 0.0], [-1.222, 0.005, 39.864]], "species": ["Ni", "Sb", "Ni", "Ni", "Ni", "Ni", "Sb", "Ni", "Sb", "Ni", "N", "Al", "Al", "N", "N", "Al", "N", "Al", "N", "Al", "Al", "N", "N", "N", "Al", "Al", "Al", "N", "Al", "N", "Al", "N", "Al", "N", "Al", "N", "Al", "N", "Al", "N", "Al", "N", "Al", "N", "Al", "N", "Al", "N", "Al", "N", "Al", "N", "Al", "N", "Al", "N", "Al", "N", "Al", "N", "Al", "N", "Al", "N", "Al", "N", "Al", "Al", "N", "N", "N", "Al", "Al", "N", "Al", "N", "Al", "N", "N", "Al", "N", "Al", "Ni", "Sb", "Ni", "Sb", "Ni", "Ni", "Ni", "Ni", "Sb", "Ni", "Ni", "Sb", "Ni", "Ni", "Ni", "Ni", "Sb", "Ni", "Ni", "Sb", "Ni", "Ni", "Ni", "Ni", "Sb", "Ni"], "cartesian_positions_angstrom": [[-3.65, 0.46, -16.552], [-3.647, 2.945, -16.542], [-1.689, 1.737, -15.406], [-1.715, 4.162, -15.4], [-5.252, 1.683, -14.97], [-5.2, 4.173, -14.908], [-3.317, 0.571, -13.837], [-0.68, 0.397, -13.544], [-0.357, 2.868, -13.247], [-2.839, 3.082, -13.199], [-3.092, 3.083, -11.206], [-0.03, 5.003, -11.193], [-3.091, 4.918, -11.12], [-6.21, 3.116, -11.114], [-4.663, 0.601, -10.361], [-4.631, 2.49, -10.345], [-1.565, 0.612, -10.297], [-1.575, 2.494, -10.292], [-4.653, 3.081, -8.543], [-4.663, 4.977, -8.514], [-1.555, 4.977, -8.483], [-1.557, 3.085, -8.51], [-6.208, 0.6, -7.63], [-3.115, 0.598, -7.628], [-6.206, 2.5, -7.622], [-3.111, 2.498, -7.614], [0.002, 0.013, -5.821], [0.002, 3.088, -5.837], [-3.108, 0.012, -5.819], [-3.108, 3.088, -5.833], [-1.553, 2.501, -4.931], [-1.553, 0.602, -4.931], [-4.659, 2.501, -4.931], [-4.659, 0.602, -4.931], [-4.659, 0.014, -3.138], [-4.659, 3.089, -3.138], [-1.553, 0.014, -3.138], [-1.553, 3.089, -3.138], [0.0, 2.501, -2.242], [0.0, 0.602, -2.242], [-3.106, 2.501, -2.242], [-3.106, 0.602, -2.242], [-3.106, 0.014, -0.448], [-3.106, 3.089, -0.448], [0.0, 0.014, -0.448], [0.0, 3.089, -0.448], [-4.659, 2.501, 0.448], [-4.659, 0.602, 0.448], [-1.553, 2.501, 0.448], [-1.553, 0.602, 0.448], [-1.553, 0.014, 2.242], [-1.553, 3.089, 2.242], [-4.659, 0.014, 2.242], [-4.659, 3.089, 2.242], [-3.106, 2.501, 3.138], [-3.106, 0.602, 3.138], [0.0, 2.501, 3.138], [0.0, 0.602, 3.138], [0.0, 0.014, 4.931], [0.0, 3.089, 4.931], [-3.106, 0.014, 4.931], [-3.106, 3.089, 4.931], [-1.55, 2.5, 5.82], [-1.552, 0.602, 5.832], [-4.66, 2.501, 5.821], [-4.661, 0.602, 5.836], [-1.548, 4.987, 7.613], [-4.664, 4.989, 7.622], [-1.544, 3.087, 7.628], [-4.662, 3.089, 7.63], [-3.102, 0.602, 8.509], [-3.104, 2.493, 8.484], [-6.207, 2.493, 8.514], [-0.006, 0.597, 8.541], [-3.084, 4.985, 10.292], [-3.093, 3.102, 10.298], [-0.028, 4.981, 10.344], [-6.207, 3.092, 10.36], [-4.662, 0.633, 11.112], [-1.567, 2.437, 11.123], [-1.567, 0.601, 11.205], [-4.629, 2.519, 11.191], [-1.82, 0.605, 13.196], [-4.296, 0.391, 13.247], [-3.966, 2.893, 13.54], [-1.33, 3.063, 13.841], [-5.662, 1.693, 14.91], [-5.609, 4.175, 14.972], [-2.931, 1.68, 15.4], [-2.958, 4.231, 15.408], [-0.999, 0.463, 16.545], [-0.993, 2.952, 16.558], [-4.549, 0.461, 16.954], [-4.548, 2.939, 16.966], [-2.603, 4.191, 18.104], [-2.602, 1.706, 18.105], [-6.214, 1.706, 18.591], [-6.213, 4.192, 18.593], [-4.252, 0.461, 19.704], [-4.262, 2.949, 19.722], [-1.604, 0.463, 20.144], [-1.613, 2.948, 20.163], [-5.865, 4.192, 21.275], [-5.866, 1.704, 21.273], [-3.266, 1.704, 21.762], [-3.267, 4.194, 21.762], [-1.317, 0.45, 22.899], [-1.32, 2.947, 22.911]]}, "structure_relaxed_in_r2scan": {"lattice_angstrom": [[0.0, 4.974, 0.0], [-6.212, 0.0, 0.0], [-1.349, 0.016, 39.804]], "species": ["Ni", "Sb", "Ni", "Ni", "Ni", "Ni", "Sb", "Ni", "Sb", "Ni", "N", "Al", "Al", "N", "N", "Al", "N", "Al", "N", "Al", "Al", "N", "N", "N", "Al", "Al", "Al", "N", "Al", "N", "Al", "N", "Al", "N", "Al", "N", "Al", "N", "Al", "N", "Al", "N", "Al", "N", "Al", "N", "Al", "N", "Al", "N", "Al", "N", "Al", "N", "Al", "N", "Al", "N", "Al", "N", "Al", "N", "Al", "N", "Al", "N", "Al", "Al", "N", "N", "N", "Al", "Al", "N", "Al", "N", "Al", "N", "N", "Al", "N", "Al", "Ni", "Sb", "Ni", "Sb", "Ni", "Ni", "Ni", "Ni", "Sb", "Ni", "Ni", "Sb", "Ni", "Ni", "Ni", "Ni", "Sb", "Ni", "Ni", "Sb", "Ni", "Ni", "Ni", "Ni", "Sb", "Ni"], "cartesian_positions_angstrom": [[-3.581, 0.437, -16.532], [-3.609, 2.924, -16.52], [-1.629, 1.72, -15.424], [-1.649, 4.125, -15.404], [-5.128, 1.68, -14.886], [-5.091, 4.148, -14.837], [-3.21, 0.525, -13.818], [-0.6, 0.391, -13.576], [-0.353, 2.861, -13.248], [-2.849, 3.007, -13.179], [-3.1, 3.113, -11.172], [-0.036, 5.021, -11.228], [-3.103, 4.949, -11.137], [-6.222, 3.134, -11.114], [-4.676, 0.621, -10.35], [-4.641, 2.509, -10.352], [-1.57, 0.628, -10.292], [-1.581, 2.511, -10.302], [-4.661, 3.091, -8.532], [-4.671, 4.988, -8.535], [-1.557, 4.988, -8.505], [-1.558, 3.096, -8.5], [-6.213, 0.606, -7.624], [-3.12, 0.605, -7.627], [-6.21, 2.506, -7.629], [-3.115, 2.506, -7.624], [0.001, 0.014, -5.831], [0.001, 3.089, -5.829], [-3.109, 0.014, -5.832], [-3.108, 3.09, -5.826], [-1.553, 2.501, -4.931], [-1.553, 0.602, -4.931], [-4.659, 2.501, -4.931], [-4.659, 0.602, -4.931], [-4.659, 0.014, -3.138], [-4.659, 3.089, -3.138], [-1.553, 0.014, -3.138], [-1.553, 3.089, -3.138], [0.0, 2.501, -2.242], [0.0, 0.602, -2.242], [-3.106, 2.501, -2.242], [-3.106, 0.602, -2.242], [-3.106, 0.014, -0.448], [-3.106, 3.089, -0.448], [0.0, 0.014, -0.448], [0.0, 3.089, -0.448], [-4.659, 2.501, 0.448], [-4.659, 0.602, 0.448], [-1.553, 2.501, 0.448], [-1.553, 0.602, 0.448], [-1.553, 0.014, 2.242], [-1.553, 3.089, 2.242], [-4.659, 0.014, 2.242], [-4.659, 3.089, 2.242], [-3.106, 2.501, 3.138], [-3.106, 0.602, 3.138], [0.0, 2.501, 3.138], [0.0, 0.602, 3.138], [0.0, 0.014, 4.931], [0.0, 3.089, 4.931], [-3.106, 0.014, 4.931], [-3.106, 3.089, 4.931], [-1.549, 2.501, 5.833], [-1.551, 0.603, 5.827], [-4.66, 2.501, 5.831], [-4.66, 0.603, 5.83], [-1.54, 4.993, 7.625], [-4.656, 4.993, 7.63], [-1.535, 3.092, 7.628], [-4.654, 3.093, 7.625], [-3.096, 0.61, 8.502], [-3.096, 2.502, 8.507], [-6.195, 2.501, 8.538], [0.007, 0.605, 8.534], [-3.069, 4.999, 10.303], [-3.08, 3.116, 10.294], [-0.009, 4.997, 10.355], [-6.185, 3.108, 10.353], [-4.639, 0.648, 11.119], [-1.546, 2.464, 11.142], [-1.55, 0.627, 11.173], [-4.612, 2.536, 11.232], [-1.793, 0.53, 13.181], [-4.282, 0.379, 13.251], [-4.019, 2.882, 13.579], [-1.409, 3.021, 13.824], [-5.74, 1.671, 14.847], [-5.701, 4.172, 14.898], [-2.964, 1.649, 15.412], [-2.985, 4.218, 15.428], [-1.003, 0.448, 16.531], [-1.031, 2.935, 16.543], [-4.568, 0.447, 16.946], [-4.617, 2.925, 16.916], [-2.644, 4.176, 18.067], [-2.644, 1.693, 18.064], [-6.249, 1.693, 18.584], [-6.246, 4.179, 18.585], [-4.28, 0.45, 19.684], [-4.312, 2.937, 19.686], [-1.64, 0.451, 20.129], [-1.674, 2.937, 20.132], [-5.916, 4.181, 21.23], [-5.919, 1.694, 21.229], [-3.313, 1.692, 21.748], [-3.312, 4.182, 21.752], [-1.339, 0.443, 22.897], [-1.39, 2.938, 22.866]]}}, {"contact_face": "(100)", "contact_strains_percent": [4.0, -5.7], "area_angstrom2": 46.3, "formula": "Al54N54Ni37Sb14", "electron_barrier_eV": 2.84, "hole_barrier_eV": 2.77, "interface_energy_J_per_m2": 1.98, "rough_electron_barriers_at_the_semiconductors_upper_and_lower_faces_from_the_field_in_its_middle_eV": [2.95, 2.73], "k_mesh": [6, 4, 1], "largest_force_eV_per_angstrom": 0.059, "relaxation_settled": true, "thickest_mixed_layer_angstrom": 0.0, "contact_atoms": 51, "contact_atoms_over_3.6_angstrom_from_the_semiconductors": 40, "structure_from_the_learned_potential": {"lattice_angstrom": [[0.0, 4.974, 0.0], [-9.318, 0.0, 0.0], [-0.024, -2.305, 39.585]], "species": ["Ni", "Ni", "Sb", "Ni", "Ni", "Ni", "Ni", "Sb", "Sb", "Sb", "Ni", "Ni", "Ni", "Ni", "N", "N", "N", "Al", "Al", "Al", "Al", "Al", "Al", "N", "N", "N", "N", "N", "N", "Al", "Al", "Al", "N", "N", "Al", "Al", "N", "Al", "Al", "N", "Al", "N", "Al", "N", "Al", "N", "Al", "N", "Al", "N", "Al", "N", "Al", "N", "Al", "N", "Al", "N", "Al", "N", "Al", "N", "Al", "N", "Al", "N", "Al", "N", "Al", "N", "Al", "N", "Al", "N", "Al", "N", "Al", "N", "Al", "N", "Al", "N", "Al", "N", "Al", "N", "Al", "N", "Al", "N", "Al", "N", "Al", "N", "Al", "N", "Al", "N", "Al", "N", "Al", "Al", "N", "N", "Al", "Al", "Al", "N", "N", "N", "N", "N", "Al", "Al", "N", "Al", "Al", "Al", "Al", "N", "N", "N", "Ni", "Ni", "Ni", "Sb", "Sb", "Sb", "Ni", "Ni", "Sb", "Ni", "Ni", "Ni", "Ni", "Ni", "Ni", "Ni", "Ni", "Ni", "Ni", "Sb", "Sb", "Sb", "Sb", "Ni", "Ni", "Ni", "Ni", "Ni", "Ni", "Ni", "Ni", "Ni", "Ni", "Ni", "Ni", "Sb", "Sb"], "cartesian_positions_angstrom": [[-1.544, 0.669, -15.645], [-8.629, 1.943, -15.619], [-6.216, 3.134, -15.534], [-8.605, 4.36, -15.59], [-3.808, 1.95, -15.622], [-3.832, 4.353, -15.598], [-6.168, 0.682, -15.239], [-1.547, 3.157, -15.094], [-8.374, 0.707, -13.527], [-4.026, 0.703, -13.533], [-6.209, 4.231, -13.229], [-9.041, 3.195, -13.181], [-3.401, 3.191, -13.178], [-6.203, 1.869, -12.922], [-6.214, 3.112, -11.313], [-9.31, 3.082, -11.211], [-3.117, 3.083, -11.212], [-6.214, 5.017, -11.076], [-9.305, 4.906, -11.077], [-3.122, 4.906, -11.075], [-1.554, 2.484, -10.398], [-4.657, 2.504, -10.362], [-7.769, 2.504, -10.362], [-1.554, 0.594, -10.352], [-7.773, 0.61, -10.253], [-4.655, 0.61, -10.253], [-1.554, 3.075, -8.568], [-4.67, 3.084, -8.546], [-7.755, 3.084, -8.546], [-1.553, 4.972, -8.501], [-7.766, 4.976, -8.459], [-4.66, 4.976, -8.459], [-3.097, 0.598, -7.621], [-0.011, 0.598, -7.62], [-3.104, 2.499, -7.638], [-0.003, 2.499, -7.638], [-6.213, 0.599, -7.602], [-6.212, 2.497, -7.622], [-6.212, 0.01, -5.806], [-6.212, 3.088, -5.834], [-3.103, 0.012, -5.816], [-3.106, 3.086, -5.844], [-0.003, 0.012, -5.816], [-0.0, 3.086, -5.844], [-7.765, 2.501, -4.931], [-7.765, 0.602, -4.931], [-4.659, 2.501, -4.931], [-4.659, 0.602, -4.931], [-1.553, 2.501, -4.931], [-1.553, 0.602, -4.931], [-4.659, 0.014, -3.138], [-4.659, 3.089, -3.138], [-1.553, 0.014, -3.138], [-1.553, 3.089, -3.138], [-7.765, 0.014, -3.138], [-7.765, 3.089, -3.138], [-6.212, 2.501, -2.242], [-6.212, 0.602, -2.242], [-3.106, 2.501, -2.242], [-3.106, 0.602, -2.242], [0.0, 2.501, -2.242], [0.0, 0.602, -2.242], [-3.106, 0.014, -0.448], [-3.106, 3.089, -0.448], [0.0, 0.014, -0.448], [0.0, 3.089, -0.448], [-6.212, 0.014, -0.448], [-6.212, 3.089, -0.448], [-4.659, 2.501, 0.448], [-4.659, 0.602, 0.448], [-1.553, 2.501, 0.448], [-1.553, 0.602, 0.448], [-7.765, 2.501, 0.448], [-7.765, 0.602, 0.448], [-1.553, 0.014, 2.242], [-1.553, 3.089, 2.242], [-7.765, 0.014, 2.242], [-7.765, 3.089, 2.242], [-4.659, 0.014, 2.242], [-4.659, 3.089, 2.242], [-3.106, 2.501, 3.138], [-3.106, 0.602, 3.138], [0.0, 2.501, 3.138], [0.0, 0.602, 3.138], [-6.212, 2.501, 3.138], [-6.212, 0.602, 3.138], [0.0, 0.014, 4.931], [0.0, 3.089, 4.931], [-6.212, 0.014, 4.931], [-6.212, 3.089, 4.931], [-3.106, 0.014, 4.931], [-3.106, 3.089, 4.931], [-1.553, 2.498, 5.809], [-1.553, 0.603, 5.83], [-7.763, 2.5, 5.82], [-7.764, 0.601, 5.84], [-4.66, 2.5, 5.819], [-4.66, 0.601, 5.84], [-1.552, 4.986, 7.618], [-1.551, 3.089, 7.602], [-4.66, 4.989, 7.634], [-7.761, 4.989, 7.634], [-7.758, 3.088, 7.626], [-4.662, 3.087, 7.625], [-0.007, 2.491, 8.474], [-3.096, 2.492, 8.474], [-6.21, 2.493, 8.501], [-0.004, 0.599, 8.531], [-3.101, 0.599, 8.532], [-6.211, 0.596, 8.561], [-0.008, 3.098, 10.273], [-3.092, 3.098, 10.273], [-0.009, 4.999, 10.346], [-3.093, 4.999, 10.347], [-6.209, 3.096, 10.351], [-6.209, 4.987, 10.389], [-7.78, 2.438, 11.072], [-4.638, 2.439, 11.074], [-1.55, 2.508, 11.169], [-7.774, 0.612, 11.202], [-4.647, 0.612, 11.203], [-1.551, 0.64, 11.242], [-1.541, 4.537, 12.86], [-7.968, 0.796, 13.158], [-4.474, 0.802, 13.161], [-8.745, 3.322, 13.499], [-3.659, 3.329, 13.497], [-6.224, 0.842, 15.113], [-1.537, 3.336, 15.113], [-8.531, 2.028, 15.556], [-1.586, 0.844, 15.427], [-8.502, 4.609, 15.563], [-3.96, 2.037, 15.551], [-3.99, 4.598, 15.561], [-6.237, 3.324, 15.585], [-3.207, 0.83, 17.653], [-7.866, 0.837, 17.681], [-5.499, 2.061, 17.599], [-0.842, 2.1, 17.565], [-5.506, 4.587, 17.606], [-0.842, 4.571, 17.566], [-3.175, 3.321, 17.612], [-7.847, 3.321, 17.66], [-6.217, 0.836, 19.786], [-1.556, 0.84, 19.738], [-3.948, 2.08, 19.748], [-8.61, 2.081, 19.783], [-3.95, 4.564, 19.751], [-8.606, 4.567, 19.783], [-6.204, 3.322, 19.765], [-1.542, 3.325, 19.762], [-3.198, 0.839, 21.848], [-7.875, 0.839, 21.882], [-5.49, 2.092, 21.948], [-0.842, 2.057, 21.936], [-5.492, 4.553, 21.947], [-0.845, 4.589, 21.919], [-3.178, 3.321, 21.872], [-7.84, 3.322, 21.917]]}, "structure_relaxed_in_r2scan": {"lattice_angstrom": [[0.0, 4.974, 0.0], [-9.318, 0.0, 0.0], [0.023, -2.312, 39.538]], "species": ["Ni", "Ni", "Sb", "Ni", "Ni", "Ni", "Ni", "Sb", "Sb", "Sb", "Ni", "Ni", "Ni", "Ni", "N", "N", "N", "Al", "Al", "Al", "Al", "Al", "Al", "N", "N", "N", "N", "N", "N", "Al", "Al", "Al", "N", "N", "Al", "Al", "N", "Al", "Al", "N", "Al", "N", "Al", "N", "Al", "N", "Al", "N", "Al", "N", "Al", "N", "Al", "N", "Al", "N", "Al", "N", "Al", "N", "Al", "N", "Al", "N", "Al", "N", "Al", "N", "Al", "N", "Al", "N", "Al", "N", "Al", "N", "Al", "N", "Al", "N", "Al", "N", "Al", "N", "Al", "N", "Al", "N", "Al", "N", "Al", "N", "Al", "N", "Al", "N", "Al", "N", "Al", "N", "Al", "Al", "N", "N", "Al", "Al", "Al", "N", "N", "N", "N", "N", "Al", "Al", "N", "Al", "Al", "Al", "Al", "N", "N", "N", "Ni", "Ni", "Ni", "Sb", "Sb", "Sb", "Ni", "Ni", "Sb", "Ni", "Ni", "Ni", "Ni", "Ni", "Ni", "Ni", "Ni", "Ni", "Ni", "Sb", "Sb", "Sb", "Sb", "Ni", "Ni", "Ni", "Ni", "Ni", "Ni", "Ni", "Ni", "Ni", "Ni", "Ni", "Ni", "Sb", "Sb"], "cartesian_positions_angstrom": [[-1.585, 0.66, -15.575], [-8.665, 1.947, -15.599], [-6.259, 3.129, -15.525], [-8.629, 4.354, -15.569], [-3.832, 1.961, -15.614], [-3.874, 4.339, -15.59], [-6.19, 0.683, -15.262], [-1.572, 3.157, -15.091], [-8.352, 0.703, -13.527], [-4.024, 0.696, -13.542], [-6.189, 4.222, -13.246], [-9.055, 3.168, -13.182], [-3.401, 3.162, -13.185], [-6.187, 1.857, -12.917], [-6.206, 3.12, -11.301], [-9.307, 3.109, -11.193], [-3.109, 3.109, -11.195], [-6.207, 5.032, -11.094], [-9.298, 4.933, -11.095], [-3.118, 4.933, -11.095], [-1.55, 2.506, -10.403], [-4.655, 2.518, -10.372], [-7.76, 2.518, -10.373], [-1.549, 0.614, -10.342], [-7.766, 0.623, -10.244], [-4.649, 0.623, -10.244], [-1.551, 3.084, -8.555], [-4.666, 3.09, -8.535], [-7.753, 3.09, -8.536], [-1.551, 4.981, -8.519], [-7.761, 4.982, -8.474], [-4.658, 4.982, -8.474], [-3.094, 0.602, -7.617], [-0.008, 0.602, -7.617], [-3.102, 2.504, -7.646], [0.0, 2.504, -7.646], [-6.21, 0.604, -7.597], [-6.21, 2.502, -7.628], [-6.212, 0.012, -5.815], [-6.212, 3.089, -5.827], [-3.103, 0.013, -5.826], [-3.106, 3.087, -5.837], [-0.003, 0.013, -5.826], [0.0, 3.087, -5.838], [-7.765, 2.501, -4.931], [-7.765, 0.602, -4.931], [-4.659, 2.501, -4.931], [-4.659, 0.602, -4.931], [-1.553, 2.501, -4.931], [-1.553, 0.602, -4.931], [-4.659, 0.014, -3.138], [-4.659, 3.089, -3.138], [-1.553, 0.014, -3.138], [-1.553, 3.089, -3.138], [-7.765, 0.014, -3.138], [-7.765, 3.089, -3.138], [-6.212, 2.501, -2.242], [-6.212, 0.602, -2.242], [-3.106, 2.501, -2.242], [-3.106, 0.602, -2.242], [0.0, 2.501, -2.242], [0.0, 0.602, -2.242], [-3.106, 0.014, -0.448], [-3.106, 3.089, -0.448], [0.0, 0.014, -0.448], [0.0, 3.089, -0.448], [-6.212, 0.014, -0.448], [-6.212, 3.089, -0.448], [-4.659, 2.501, 0.448], [-4.659, 0.602, 0.448], [-1.553, 2.501, 0.448], [-1.553, 0.602, 0.448], [-7.765, 2.501, 0.448], [-7.765, 0.602, 0.448], [-1.553, 0.014, 2.242], [-1.553, 3.089, 2.242], [-7.765, 0.014, 2.242], [-7.765, 3.089, 2.242], [-4.659, 0.014, 2.242], [-4.659, 3.089, 2.242], [-3.106, 2.501, 3.138], [-3.106, 0.602, 3.138], [0.0, 2.501, 3.138], [0.0, 0.602, 3.138], [-6.212, 2.501, 3.138], [-6.212, 0.602, 3.138], [0.0, 0.014, 4.931], [0.0, 3.089, 4.931], [-6.212, 0.014, 4.931], [-6.212, 3.089, 4.931], [-3.106, 0.014, 4.931], [-3.106, 3.089, 4.931], [-1.553, 2.499, 5.818], [-1.553, 0.603, 5.824], [-7.763, 2.5, 5.83], [-7.764, 0.601, 5.834], [-4.66, 2.5, 5.829], [-4.66, 0.601, 5.834], [-1.551, 4.991, 7.627], [-1.55, 3.093, 7.599], [-4.659, 4.993, 7.642], [-7.761, 4.993, 7.642], [-7.757, 3.09, 7.623], [-4.662, 3.09, 7.622], [-0.007, 2.498, 8.49], [-3.094, 2.498, 8.488], [-6.209, 2.498, 8.517], [-0.001, 0.606, 8.524], [-3.1, 0.606, 8.523], [-6.21, 0.602, 8.55], [-0.008, 3.11, 10.267], [-3.09, 3.11, 10.264], [-0.008, 5.011, 10.357], [-3.089, 5.011, 10.356], [-6.208, 3.11, 10.342], [-6.208, 5.002, 10.394], [-7.781, 2.458, 11.086], [-4.633, 2.458, 11.086], [-1.55, 2.528, 11.193], [-7.768, 0.634, 11.188], [-4.647, 0.633, 11.185], [-1.548, 0.656, 11.231], [-1.53, 4.508, 12.844], [-7.938, 0.783, 13.168], [-4.504, 0.785, 13.165], [-8.72, 3.325, 13.506], [-3.652, 3.335, 13.491], [-6.217, 0.836, 15.153], [-1.527, 3.326, 15.09], [-8.539, 2.021, 15.553], [-1.582, 0.833, 15.465], [-8.506, 4.614, 15.56], [-3.936, 2.035, 15.532], [-3.965, 4.6, 15.548], [-6.236, 3.315, 15.525], [-3.259, 0.822, 17.693], [-7.905, 0.832, 17.714], [-5.519, 2.049, 17.565], [-0.856, 2.104, 17.574], [-5.527, 4.573, 17.578], [-0.842, 4.56, 17.575], [-3.182, 3.314, 17.592], [-7.848, 3.315, 17.63], [-6.236, 0.825, 19.767], [-1.578, 0.83, 19.722], [-3.983, 2.078, 19.727], [-8.64, 2.083, 19.764], [-3.983, 4.54, 19.738], [-8.635, 4.546, 19.767], [-6.212, 3.31, 19.721], [-1.541, 3.316, 19.779], [-3.239, 0.831, 21.772], [-7.928, 0.83, 21.806], [-5.501, 2.085, 21.921], [-0.862, 2.046, 21.93], [-5.496, 4.538, 21.921], [-0.868, 4.575, 21.913], [-3.18, 3.31, 21.864], [-7.838, 3.314, 21.906]]}}, {"contact_face": "(101)", "contact_strains_percent": [1.8, -6.7], "area_angstrom2": 61.8, "formula": "Al72N72Ni50Sb20", "electron_barrier_eV": 3.07, "hole_barrier_eV": 2.54, "interface_energy_J_per_m2": 2.14, "rough_electron_barriers_at_the_semiconductors_upper_and_lower_faces_from_the_field_in_its_middle_eV": [3.17, 2.96], "k_mesh": [4, 4, 1], "largest_force_eV_per_angstrom": 0.077, "relaxation_settled": true, "thickest_mixed_layer_angstrom": 0.0, "contact_atoms": 70, "contact_atoms_over_3.6_angstrom_from_the_semiconductors": 56, "structure_from_the_learned_potential": {"lattice_angstrom": [[3.106, 4.974, 0.0], [-9.318, 4.974, 0.0], [4.713, -1.462, 39.982]], "species": ["Ni", "Ni", "Sb", "Sb", "Ni", "Ni", "Ni", "Ni", "Ni", "Ni", "Ni", "Ni", "Sb", "Ni", "Sb", "Sb", "Sb", "Ni", "Ni", "Al", "N", "N", "N", "Al", "N", "Al", "Al", "N", "Al", "Al", "N", "Al", "Al", "N", "N", "N", "Al", "N", "N", "Al", "N", "Al", "Al", "N", "N", "N", "N", "Al", "Al", "Al", "Al", "Al", "N", "Al", "N", "Al", "N", "Al", "N", "Al", "N", "Al", "N", "Al", "N", "Al", "N", "Al", "N", "Al", "N", "Al", "N", "Al", "N", "Al", "N", "Al", "N", "Al", "N", "Al", "N", "Al", "N", "Al", "N", "Al", "N", "Al", "N", "Al", "N", "Al", "N", "Al", "N", "Al", "N", "Al", "N", "Al", "N", "Al", "N", "Al", "N", "Al", "N", "Al", "N", "Al", "N", "Al", "N", "Al", "N", "Al", "N", "Al", "N", "Al", "N", "Al", "N", "Al", "N", "Al", "N", "Al", "N", "Al", "Al", "Al", "Al", "N", "N", "N", "N", "Al", "N", "Al", "Al", "N", "Al", "N", "N", "N", "Al", "N", "N", "Al", "Al", "N", "Al", "N", "Al", "Al", "Al", "N", "N", "Al", "N", "Ni", "Ni", "Sb", "Sb", "Ni", "Sb", "Sb", "Ni", "Ni", "Ni", "Ni", "Ni", "Ni", "Ni", "Ni", "Sb", "Sb", "Ni", "Ni", "Ni", "Ni", "Sb", "Sb", "Ni", "Ni", "Ni", "Ni", "Ni", "Ni", "Ni", "Ni", "Sb", "Sb", "Ni", "Ni", "Ni", "Ni", "Sb", "Sb", "Ni", "Ni", "Ni", "Ni", "Ni", "Ni", "Ni", "Ni", "Sb", "Sb", "Ni", "Ni"], "cartesian_positions_angstrom": [[-3.326, 7.029, -16.571], [1.308, 4.585, -16.571], [-5.702, 8.32, -16.552], [-1.052, 5.81, -16.535], [-7.751, 7.437, -15.298], [-0.782, 3.637, -15.32], [-3.112, 4.942, -15.228], [-5.32, 6.28, -15.161], [-2.172, 1.503, -15.004], [-6.909, 3.874, -14.944], [0.139, 0.307, -14.883], [-4.544, 2.703, -14.812], [1.148, 4.401, -13.742], [-1.273, 5.408, -13.542], [-7.172, 5.836, -13.454], [-3.386, 6.996, -13.338], [-2.582, 3.22, -13.351], [-5.943, 8.164, -13.188], [-0.168, 2.159, -13.049], [-0.053, 4.857, -11.196], [-6.198, 8.116, -11.196], [-0.024, 2.982, -11.198], [-3.085, 3.189, -11.194], [-6.223, 9.972, -11.166], [-3.096, 8.063, -11.178], [-3.069, 5.061, -11.137], [-6.237, 4.929, -11.08], [1.491, 5.543, -10.347], [-7.75, 7.468, -10.349], [-4.637, 2.524, -10.348], [-4.665, 5.597, -10.337], [-4.676, 7.503, -10.331], [-1.564, 2.456, -10.321], [-1.518, 5.608, -10.3], [-7.777, 5.572, -10.265], [-4.647, 3.097, -8.542], [1.541, 4.966, -8.509], [1.553, 3.077, -8.536], [-1.559, 3.079, -8.535], [-4.654, 4.99, -8.495], [-4.661, 8.052, -8.518], [-1.545, 4.976, -8.49], [-7.778, 4.973, -8.472], [-3.1, 5.579, -7.63], [-6.211, 5.57, -7.62], [-0.018, 0.597, -7.623], [-0.0, 5.573, -7.62], [-3.099, 7.479, -7.628], [-0.0, 2.494, -7.627], [-6.216, 7.471, -7.619], [-3.106, 2.498, -7.619], [-3.105, 4.989, -5.82], [-3.106, 3.09, -5.835], [0.002, 4.984, -5.817], [-0.0, 3.086, -5.837], [-6.21, 4.984, -5.816], [-3.104, 8.06, -5.836], [-0.004, 0.012, -5.817], [-6.213, 8.061, -5.832], [-4.659, 2.501, -4.931], [-1.553, 5.576, -4.931], [-1.553, 2.501, -4.931], [1.553, 5.576, -4.931], [-4.659, 7.475, -4.931], [-4.659, 5.576, -4.931], [1.553, 2.501, -4.931], [-7.765, 5.576, -4.931], [-1.553, 4.988, -3.138], [-1.553, 3.089, -3.138], [1.553, 4.988, -3.138], [1.553, 3.089, -3.138], [-4.659, 4.988, -3.138], [-4.659, 3.089, -3.138], [-7.765, 4.988, -3.138], [-4.659, 8.062, -3.138], [-3.106, 2.501, -2.242], [0.0, 5.576, -2.242], [0.0, 2.501, -2.242], [0.0, 0.602, -2.242], [-3.106, 7.475, -2.242], [-3.106, 5.576, -2.242], [-6.212, 7.475, -2.242], [-6.212, 5.576, -2.242], [0.0, 4.988, -0.448], [0.0, 3.089, -0.448], [0.0, 0.014, -0.448], [-6.212, 8.062, -0.448], [-3.106, 4.988, -0.448], [-3.106, 3.089, -0.448], [-6.212, 4.988, -0.448], [-3.106, 8.062, -0.448], [-1.553, 2.501, 0.448], [1.553, 5.576, 0.448], [1.553, 2.501, 0.448], [-7.765, 5.576, 0.448], [-4.659, 2.501, 0.448], [-1.553, 5.576, 0.448], [-4.659, 7.475, 0.448], [-4.659, 5.576, 0.448], [1.553, 4.988, 2.242], [1.553, 3.089, 2.242], [-7.765, 4.988, 2.242], [-4.659, 8.062, 2.242], [-1.553, 4.988, 2.242], [-1.553, 3.089, 2.242], [-4.659, 4.988, 2.242], [-4.659, 3.089, 2.242], [0.0, 2.501, 3.138], [0.0, 0.602, 3.138], [-6.212, 7.475, 3.138], [-6.212, 5.576, 3.138], [-3.106, 2.501, 3.138], [0.0, 5.576, 3.138], [-3.106, 7.475, 3.138], [-3.106, 5.576, 3.138], [0.0, 0.014, 4.931], [-6.212, 8.062, 4.931], [-6.212, 4.988, 4.931], [-3.106, 8.062, 4.931], [0.0, 4.988, 4.931], [0.0, 3.089, 4.931], [-3.106, 4.988, 4.931], [-3.106, 3.089, 4.931], [1.552, 2.5, 5.822], [-7.769, 5.576, 5.833], [-4.661, 7.473, 5.817], [-4.656, 5.575, 5.83], [-1.552, 2.5, 5.82], [1.551, 5.574, 5.835], [-4.654, 2.501, 5.819], [-1.552, 5.576, 5.833], [-4.65, 4.986, 7.622], [1.545, 4.986, 7.626], [-1.545, 4.995, 7.624], [-7.774, 4.99, 7.626], [-1.541, 3.096, 7.618], [-4.667, 8.062, 7.618], [-4.643, 3.088, 7.622], [1.546, 3.085, 7.63], [-3.101, 7.456, 8.466], [-6.208, 5.573, 8.501], [-6.216, 7.461, 8.496], [-0.007, 2.491, 8.502], [-3.095, 5.567, 8.531], [-3.084, 2.516, 8.512], [0.004, 5.592, 8.539], [-0.023, 0.591, 8.543], [-3.131, 8.041, 10.252], [-6.253, 4.958, 10.3], [0.008, 3.136, 10.319], [-3.03, 3.128, 10.333], [-0.021, 5.041, 10.343], [-6.208, 9.931, 10.358], [-6.23, 8.042, 10.354], [-3.064, 5.026, 10.366], [-7.779, 5.558, 11.101], [-7.798, 7.358, 11.092], [-4.659, 7.362, 11.091], [-4.647, 2.591, 11.12], [-4.688, 5.503, 11.178], [-1.525, 5.712, 11.221], [-1.495, 2.521, 11.231], [1.55, 5.605, 11.243], [-4.88, 4.502, 12.839], [-1.313, 6.14, 13.215], [1.131, 5.086, 13.351], [-3.586, 7.662, 13.562], [-0.258, 2.954, 13.66], [-2.598, 4.012, 13.717], [-7.318, 6.55, 13.73], [-0.071, 0.722, 14.926], [-4.661, 3.179, 14.97], [-2.367, 1.916, 14.98], [-6.993, 4.546, 15.109], [-2.998, 5.978, 15.342], [-5.373, 7.27, 15.37], [-0.681, 4.836, 15.395], [1.654, 3.562, 15.389], [-0.416, 2.652, 16.603], [-5.043, 5.125, 16.63], [-2.738, 3.851, 16.614], [-7.439, 6.417, 16.657], [-3.374, 7.903, 16.935], [1.295, 5.465, 16.983], [-5.708, 9.189, 16.966], [-1.046, 6.696, 17.002], [-3.118, 5.772, 18.208], [1.531, 3.321, 18.223], [-5.469, 7.037, 18.206], [-0.799, 4.535, 18.213], [-6.834, 4.871, 18.59], [-2.172, 2.402, 18.627], [-4.518, 3.627, 18.649], [0.144, 1.151, 18.628], [-3.497, 7.696, 19.852], [1.173, 5.227, 19.873], [-5.825, 8.945, 19.884], [-1.153, 6.437, 19.888], [-4.894, 5.549, 20.185], [-0.23, 3.061, 20.193], [-7.224, 6.767, 20.2], [-2.554, 4.287, 20.224], [-4.642, 3.386, 21.419], [0.011, 0.927, 21.464], [-6.992, 4.622, 21.451], [-2.303, 2.147, 21.486], [-5.263, 7.444, 21.852], [-0.573, 4.942, 21.873], [-2.923, 6.187, 21.862], [1.716, 3.691, 21.846], [-4.995, 5.282, 23.062], [-0.347, 2.833, 23.202], [-7.374, 6.546, 23.111], [-2.646, 4.048, 23.166]]}, "structure_relaxed_in_r2scan": {"lattice_angstrom": [[3.106, 4.974, 0.0], [-9.318, 4.974, 0.0], [4.694, -1.337, 39.963]], "species": ["Ni", "Ni", "Sb", "Sb", "Ni", "Ni", "Ni", "Ni", "Ni", "Ni", "Ni", "Ni", "Sb", "Ni", "Sb", "Sb", "Sb", "Ni", "Ni", "Al", "N", "N", "N", "Al", "N", "Al", "Al", "N", "Al", "Al", "N", "Al", "Al", "N", "N", "N", "Al", "N", "N", "Al", "N", "Al", "Al", "N", "N", "N", "N", "Al", "Al", "Al", "Al", "Al", "N", "Al", "N", "Al", "N", "Al", "N", "Al", "N", "Al", "N", "Al", "N", "Al", "N", "Al", "N", "Al", "N", "Al", "N", "Al", "N", "Al", "N", "Al", "N", "Al", "N", "Al", "N", "Al", "N", "Al", "N", "Al", "N", "Al", "N", "Al", "N", "Al", "N", "Al", "N", "Al", "N", "Al", "N", "Al", "N", "Al", "N", "Al", "N", "Al", "N", "Al", "N", "Al", "N", "Al", "N", "Al", "N", "Al", "N", "Al", "N", "Al", "N", "Al", "N", "Al", "N", "Al", "N", "Al", "N", "Al", "Al", "Al", "Al", "N", "N", "N", "N", "Al", "N", "Al", "Al", "N", "Al", "N", "N", "N", "Al", "N", "N", "Al", "Al", "N", "Al", "N", "Al", "Al", "Al", "N", "N", "Al", "N", "Ni", "Ni", "Sb", "Sb", "Ni", "Sb", "Sb", "Ni", "Ni", "Ni", "Ni", "Ni", "Ni", "Ni", "Ni", "Sb", "Sb", "Ni", "Ni", "Ni", "Ni", "Sb", "Sb", "Ni", "Ni", "Ni", "Ni", "Ni", "Ni", "Ni", "Ni", "Sb", "Sb", "Ni", "Ni", "Ni", "Ni", "Sb", "Sb", "Ni", "Ni", "Ni", "Ni", "Ni", "Ni", "Ni", "Ni", "Sb", "Sb", "Ni", "Ni"], "cartesian_positions_angstrom": [[-3.293, 6.976, -16.58], [1.319, 4.544, -16.564], [-5.685, 8.285, -16.503], [-1.02, 5.779, -16.494], [-7.733, 7.382, -15.289], [-0.764, 3.562, -15.36], [-3.087, 4.842, -15.303], [-5.285, 6.203, -15.175], [-2.128, 1.497, -15.021], [-6.893, 3.795, -14.928], [0.144, 0.284, -14.839], [-4.52, 2.685, -14.792], [1.125, 4.382, -13.766], [-1.238, 5.375, -13.588], [-7.128, 5.76, -13.471], [-3.389, 6.857, -13.398], [-2.548, 3.196, -13.352], [-6.024, 8.099, -13.176], [-0.151, 2.146, -13.042], [-0.047, 4.873, -11.217], [-6.199, 8.153, -11.184], [-0.02, 3.002, -11.181], [-3.082, 3.221, -11.204], [-6.219, 10.011, -11.177], [-3.099, 8.083, -11.117], [-3.084, 5.098, -11.136], [-6.244, 4.932, -11.082], [1.487, 5.566, -10.343], [-7.747, 7.488, -10.354], [-4.64, 2.544, -10.354], [-4.676, 5.616, -10.316], [-4.674, 7.521, -10.333], [-1.565, 2.48, -10.33], [-1.515, 5.623, -10.3], [-7.778, 5.599, -10.254], [-4.64, 3.105, -8.526], [1.541, 4.98, -8.524], [1.553, 3.093, -8.525], [-1.56, 3.092, -8.529], [-4.66, 4.999, -8.507], [-4.669, 8.064, -8.501], [-1.545, 4.991, -8.508], [-7.78, 4.984, -8.484], [-3.1, 5.586, -7.628], [-6.214, 5.576, -7.613], [-0.02, 0.607, -7.619], [0.0, 5.579, -7.617], [-3.1, 7.488, -7.636], [-0.001, 2.505, -7.636], [-6.22, 7.478, -7.622], [-3.104, 2.506, -7.622], [-3.105, 4.992, -5.83], [-3.105, 3.092, -5.827], [0.001, 4.986, -5.826], [-0.001, 3.088, -5.832], [-6.211, 4.986, -5.823], [-3.103, 8.061, -5.83], [-0.005, 0.015, -5.827], [-6.214, 8.064, -5.823], [-4.659, 2.501, -4.931], [-1.553, 5.576, -4.931], [-1.553, 2.501, -4.931], [1.553, 5.576, -4.931], [-4.659, 7.475, -4.931], [-4.659, 5.576, -4.931], [1.553, 2.501, -4.931], [-7.765, 5.576, -4.931], [-1.553, 4.988, -3.138], [-1.553, 3.089, -3.138], [1.553, 4.988, -3.138], [1.553, 3.089, -3.138], [-4.659, 4.988, -3.138], [-4.659, 3.089, -3.138], [-7.765, 4.988, -3.138], [-4.659, 8.062, -3.138], [-3.106, 2.501, -2.242], [0.0, 5.576, -2.242], [0.0, 2.501, -2.242], [0.0, 0.602, -2.242], [-3.106, 7.475, -2.242], [-3.106, 5.576, -2.242], [-6.212, 7.475, -2.242], [-6.212, 5.576, -2.242], [0.0, 4.988, -0.448], [0.0, 3.089, -0.448], [0.0, 0.014, -0.448], [-6.212, 8.062, -0.448], [-3.106, 4.988, -0.448], [-3.106, 3.089, -0.448], [-6.212, 4.988, -0.448], [-3.106, 8.062, -0.448], [-1.553, 2.501, 0.448], [1.553, 5.576, 0.448], [1.553, 2.501, 0.448], [-7.765, 5.576, 0.448], [-4.659, 2.501, 0.448], [-1.553, 5.576, 0.448], [-4.659, 7.475, 0.448], [-4.659, 5.576, 0.448], [1.553, 4.988, 2.242], [1.553, 3.089, 2.242], [-7.765, 4.988, 2.242], [-4.659, 8.062, 2.242], [-1.553, 4.988, 2.242], [-1.553, 3.089, 2.242], [-4.659, 4.988, 2.242], [-4.659, 3.089, 2.242], [0.0, 2.501, 3.138], [0.0, 0.602, 3.138], [-6.212, 7.475, 3.138], [-6.212, 5.576, 3.138], [-3.106, 2.501, 3.138], [0.0, 5.576, 3.138], [-3.106, 7.475, 3.138], [-3.106, 5.576, 3.138], [0.0, 0.014, 4.931], [-6.212, 8.062, 4.931], [-6.212, 4.988, 4.931], [-3.106, 8.062, 4.931], [0.0, 4.988, 4.931], [0.0, 3.089, 4.931], [-3.106, 4.988, 4.931], [-3.106, 3.089, 4.931], [1.552, 2.497, 5.832], [-7.769, 5.573, 5.827], [-4.662, 7.47, 5.823], [-4.654, 5.573, 5.821], [-1.551, 2.498, 5.83], [1.55, 5.571, 5.83], [-4.653, 2.497, 5.825], [-1.55, 5.572, 5.828], [-4.646, 4.977, 7.62], [1.544, 4.978, 7.63], [-1.541, 4.986, 7.629], [-7.774, 4.985, 7.631], [-1.538, 3.087, 7.621], [-4.666, 8.056, 7.613], [-4.637, 3.078, 7.617], [1.548, 3.076, 7.633], [-3.098, 7.446, 8.466], [-6.2, 5.565, 8.479], [-6.211, 7.45, 8.509], [-0.004, 2.481, 8.524], [-3.091, 5.556, 8.517], [-3.082, 2.506, 8.527], [0.006, 5.58, 8.536], [-0.028, 0.583, 8.53], [-3.122, 8.029, 10.228], [-6.245, 4.945, 10.285], [0.019, 3.124, 10.332], [-3.024, 3.12, 10.331], [-0.018, 5.03, 10.354], [-6.206, 9.917, 10.357], [-6.219, 8.028, 10.349], [-3.062, 5.021, 10.366], [-7.772, 5.536, 11.055], [-7.775, 7.324, 11.103], [-4.638, 7.358, 11.102], [-4.65, 2.587, 11.131], [-4.683, 5.499, 11.154], [-1.524, 5.708, 11.208], [-1.494, 2.514, 11.245], [1.554, 5.599, 11.244], [-4.892, 4.453, 12.794], [-1.298, 6.05, 13.223], [1.118, 5.085, 13.355], [-3.608, 7.702, 13.563], [-0.315, 2.99, 13.692], [-2.655, 4.024, 13.756], [-7.34, 6.654, 13.798], [-0.095, 0.708, 14.907], [-4.697, 3.159, 14.986], [-2.418, 1.902, 14.972], [-7.024, 4.58, 15.103], [-3.02, 6.015, 15.351], [-5.386, 7.32, 15.382], [-0.709, 4.886, 15.447], [1.62, 3.636, 15.469], [-0.454, 2.651, 16.559], [-5.068, 5.139, 16.606], [-2.752, 3.865, 16.604], [-7.466, 6.441, 16.658], [-3.395, 7.934, 16.951], [1.285, 5.521, 17.046], [-5.717, 9.233, 17.002], [-1.051, 6.744, 17.052], [-3.126, 5.782, 18.171], [1.512, 3.337, 18.218], [-5.492, 7.044, 18.178], [-0.812, 4.536, 18.187], [-6.837, 4.91, 18.614], [-2.19, 2.468, 18.662], [-4.541, 3.686, 18.672], [0.137, 1.22, 18.65], [-3.512, 7.706, 19.824], [1.151, 5.259, 19.844], [-5.825, 8.976, 19.854], [-1.172, 6.464, 19.88], [-4.895, 5.603, 20.2], [-0.249, 3.126, 20.225], [-7.221, 6.824, 20.214], [-2.558, 4.356, 20.247], [-4.641, 3.407, 21.394], [-0.002, 0.95, 21.421], [-6.988, 4.644, 21.404], [-2.322, 2.188, 21.455], [-5.274, 7.53, 21.864], [-0.573, 5.026, 21.912], [-2.927, 6.252, 21.898], [1.716, 3.774, 21.839], [-5.001, 5.324, 23.012], [-0.358, 2.875, 23.159], [-7.378, 6.591, 23.013], [-2.643, 4.1, 23.16]]}}], "notes_on_the_results": {"notes": ["the search could add or remove atoms at the chemical potentials given, as if from a reservoir, and the interface energy includes what that gained; had the two crystals been their only source, with pure elements left over, the same cells would give 2.00 J/m², or less if those elements reacted in turn"]}, "run_times": ["structure search with the learned potential PET-MAD, 4 runs (108 to 214 atoms): 514 to 786 s each on 16 vCPUs (AMD EPYC, Intel Xeon).", "r²SCAN relaxation in our DFT code, 4 runs (108 to 214 atoms): 136 to 660 s each on 16 vCPUs (Intel Xeon).", "r²SCAN single point in our DFT code (206 atoms): 2,865 s on 16 vCPUs (Intel Xeon).", "r²SCAN single point in our DFT code, 3 runs (108 to 214 atoms): 171 to 370 s each on 16 vCPUs (AMD EPYC, Intel Xeon)."]}